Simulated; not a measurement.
{"formula": "Li2CeMnCl8", "space_group": "P2/m", "property": "band gap", "method": {"name": "HSE06, without phonons or spin–orbit coupling", "program": "dft", "known_error": "We have no test on such magnets, and in our tests on 44 magnetic insulators of 3d metals HSE06 missed the measured gap by 0.7 eV on average."}, "notes": ["The least direct gap is taken within one spin.", "HSE06 can hold up moments and open a false gap in a compound that is really a metal, as many with one d electron or a mixed valence are.", "Coordinates of k are in the reciprocal axes of the conventional cell.", "The remaining notes are on the crystal's structure and ground state.", "r²SCAN+U+rVV10 can choose the wrong magnetic order, or give one to a crystal that really has none."], "caution": "The crystal's structure or ground state is in some doubt; see the notes after the results.", "structure": {"cell": {"a": 6.404, "b": 7.679, "c": 6.127, "beta": 108.66}, "sites": [["Li", "2i", 0, 0.2837, 0], ["Ce", "1d", 0.5, 0, 0], ["Mn", "1e", 0.5, 0.5, 0], ["Cl", "2m", 0.232, 0, 0.2392], ["Cl", "2n", 0.2531, 0.5, 0.2267], ["Cl", "4o", 0.2557, 0.2545, 0.7502]], "relaxed_in": "r²SCAN+U+rVV10 (U = 1.7 eV on Mn)", "starting_structure": "a calculated one from the Alexandria database"}, "values": {"band_gap_eV": 1.52, "gap_type": "indirect, but nearly direct", "valence_top_at": "zone-boundary point k = (0, 0.5, 0.5)", "conduction_bottom_at": "zone-boundary point k = (0, 0, 0.5)", "least_direct_gap_eV": 1.55, "least_direct_gap_at": "zone-boundary point k = (0, 0.5, 0.5)", "sizes_of_the_largest_moments_within_atomic_spheres_μB": {"Mn": 4.41}}, "ground_state": {"method": "r²SCAN+U+rVV10", "program": "dft", "energy_above_hull_meV_per_atom": 42, "band_gap_eV": 0.42, "magnetic_order": "ferromagnetic", "kind_of_order_is_decided_in_this_method": false}, "notes_on_the_results": {"notes": ["Both edges belong to the majority spin.", "The remaining notes are on the crystal's structure and ground state.", "The magnetic order is undecided, since the lowest states are too close to rank with confidence."]}, "run_times": {"this_property": ["HSE06 single point with band energies (12 atoms, 36 k-points, bands at 8 k-points, spin-polarised): 4.2 min on 16 vCPUs (Intel Xeon)."]}}